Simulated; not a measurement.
{"formula": "EuZnSi", "space_group": "P6_3/mmc", "property": "surface energy and work function", "of": {"face": "(1 0 -1 0)", "termination": "half a plane of Eu, with ZnSi at 1.21 Å beneath it as cut"}, "method": {"name": "r²SCAN on a slab", "program": "dft", "known_error": "In our r²SCAN tests on four faces of Fe and Ni, work functions were 0.25 to 1.0 eV too low, and Fe's mean surface energy matched measurement; other magnets' are untested."}, "notes": ["The slab was started in the crystal's magnetic order, and no other was tried at the face.", "The surface stress is rough: in our test on one face of a metal, it went from 0.8 to 1.9 N/m with the mesh and the thickness.", "The moments are sizes, for each element's outermost atoms, however deep those lie. Each is within a sphere whose radius is about 0.4 of its atom's shortest bond, so a change in that bond at the face changes the value by that alone.", "The cut leaves half of one plane on each side, and a face that ends in a whole plane can have very different values.", "The cut breaks 16.6 Eu–Si (3.25 Å), 16.6 Eu–Zn (3.25 Å) and 5.5 Zn–Si (2.43 Å) bonds per nm², for the two new faces together.", "The slab is bare and stoichiometric. A learned potential (PET-OMat) chose its cut and starting positions, from which r²SCAN relaxed it. A reconstruction may have been missed, and no other thickness was tried.", "The remaining notes are on the crystal's structure and ground state.", "r²SCAN puts Eu's filled 4f levels too high, which narrows the gap of a compound of divalent Eu or closes it, and its volume can be 5% too small.", "r²SCAN can choose the wrong magnetic order in a metal."], "caution": "The crystal's structure or ground state is in some doubt; see the notes after the results.", "values": {"surface_energy_J_per_m2": 1.35, "work_function_eV": 2.26, "tensile_surface_stress_averaged_over_directions_N_per_m": -0.2, "outer_atoms_move_out_from_slab_middle_A": {"Eu": 0.1}, "moment_within_spheres_of_topmost_atoms_μB": {"Eu": 6.82}, "their_moment_within_spheres_in_the_crystal_μB": {"Eu": 6.8}}, "structure": {"cell": {"a": 4.208, "c": 8.608}, "sites": [["Eu", "2a", 0, 0, 0], ["Zn", "2c", "1/3", "2/3", 0.25], ["Si", "2d", "1/3", "2/3", 0.75]], "relaxed_in": "r²SCAN", "starting_structure": "a measured one from the Crystallography Open Database", "slab": {"atoms": 18, "thickness_A": 10.9, "surface_cell": {"a": 4.21, "b": 8.61, "gamma": 90.0}}}, "ground_state": {"method": "r²SCAN", "program": "dft", "energy_above_hull_meV_per_atom": 0, "magnetic_order": "ferromagnetic"}, "notes_on_the_results": {"notes": ["Another cut of this face gives 1.37 J/m², as the mean of its two sides.", "The remaining notes are on the crystal's structure and ground state.", "Learned potentials relaxed some other structures of this formula and put them higher, and DFT didn't calculate them, so one may still be lower."]}, "run_times": {"this_property": ["The learned potential PET-OMat, first guess at the structure, which DFT may not use (6 atoms): 11 s on 4 vCPUs (AMD EPYC).", "The learned potential PET-OMat, screening and relaxations of candidate slabs, 3 runs (at most 96 atoms): from 25 s (1 face) to 3.5 min (13 faces) on 16 vCPUs, summing to 4.6 min.", "r²SCAN relaxation in a fixed cell, 5 runs (spin-polarised, cell with vacuum): from 36 s (12 atoms, 81 k-points, 4 steps) to 2.0 min (24 atoms, 36 k-points, 5 steps) on 16 vCPUs, summing to 6.5 min.", "r²SCAN single point (24 atoms, 65 k-points, spin-polarised, cell with vacuum): 5 s on one H100 GPU.", "r²SCAN single point, 5 runs (spin-polarised): from 32 s (6 atoms, 1,352 k-points) to 5.5 min (24 atoms, 104 k-points, cell with vacuum) on 4 vCPUs, summing to 12 min.", "r²SCAN single point, 3 runs (spin-polarised, cell with vacuum): from 17 s (12 atoms, 169 k-points) to 2.3 min (18 atoms, 91 k-points) on 16 vCPUs, summing to 3.2 min.", "Together these used 4.6 vCPU-hours and 5 s of an H100.", "These runs were for 5 cuts of its faces together."]}}